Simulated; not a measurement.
{"formula": "BiScTeO6", "space_group": "P-31c", "property": "Seebeck coefficient against doping and temperature", "of": {"carriers": "electrons"}, "method": {"name": "Boltzmann equation at a constant relaxation time, on r²SCAN's bands with spin–orbit coupling", "program": "The DFT code and BoltzTraP2 26.3.1", "known_error": "In our only tests with gaps over 1 eV in r²SCAN, on three oxides and TiCoSb, whose gaps reach 2.2 eV, it fell short of all 14 measured coefficients, typically by a third. Our checks add no k-points between the lines that a note describes, so a value can occasionally be off by several times what they show, above all where many bands cross near an edge, as in a supercell."}, "notes": ["Each mass is that of one parabolic band with as many electrons and the same conductivity or Seebeck coefficient.", "The values without an axis are for grains of all orientations side by side.", "While one sign of carrier conducts, the coefficient depends on how the relaxation time changes with energy, and not on its length. The second set of values has scattering in proportion to the density of states, which in doped crystals missed measurements by more, nearly always falling short, and sometimes had the wrong sign.", "Doping only moves the Fermi level in the static crystal's bands, which is crude at 10²¹ per cm³. Phonon drag and polarons are left out, and whether the crystal can be so doped or so heated isn't calculated.", "The remaining notes are on the crystal's structure and ground state.", "With spin–orbit coupling a gap in r²SCAN is usually too narrow, so it needn't be nearer the real one than the gap without."], "structure": {"cell": {"a": 5.357, "c": 9.79}, "sites": [["Bi", "2b", 0, 0, 0], ["Sc", "2c", "1/3", "2/3", 0.25], ["Te", "2d", "2/3", "1/3", 0.25], ["O", "12i", 0.0244, 0.3778, 0.6401]], "relaxed_in": "r²SCAN", "starting_structure": "a calculated one from the Alexandria database"}, "values": {"net_doping_per_cm3": [1e+18, 1e+19, 1e+20, 1e+21], "seebeck_coefficient_microvolt_per_K": {"300 K": [-419, -228, -94, -66], "600 K": [-557, -363, -202, -102], "900 K": [-656, -459, -274, -124]}, "seebeck_coefficient_with_scattering_by_density_of_states_microvolt_per_K": {"300 K": [-365, -176, -25, 19], "600 K": [-458, -262, -83, 21], "900 K": [-534, -336, -147, -7]}, "seebeck_coefficient_by_axis_microvolt_per_K": {"a": {"300 K": [-418, -228, -93, -67], "600 K": [-556, -362, -200, -102], "900 K": [-654, -457, -273, -122]}, "c": {"300 K": [-420, -229, -98, -63], "600 K": [-561, -367, -205, -102], "900 K": [-660, -463, -278, -127]}}, "conductivity_over_relaxation_time_1e18_per_ohm_m_s": {"300 K": [0.048, 0.48, 4.2, 25], "600 K": [0.039, 0.38, 3.4, 21], "900 K": [0.027, 0.27, 2.5, 18]}, "conductivity_over_relaxation_time_by_axis_1e18_per_ohm_m_s": {"a": {"300 K": [0.051, 0.5, 4.4, 26], "600 K": [0.041, 0.4, 3.5, 22], "900 K": [0.028, 0.28, 2.6, 18]}, "c": {"300 K": [0.044, 0.43, 3.9, 25], "600 K": [0.036, 0.35, 3.2, 20], "900 K": [0.026, 0.25, 2.4, 17]}}, "fermi_level_above_the_conduction_band_bottom_eV": {"300 K": [-0.06, 0.01, 0.12, 0.28], "600 K": [-0.19, -0.07, 0.07, 0.26], "900 K": [-0.37, -0.19, 0.0, 0.22]}, "conductivity_mass_in_electron_masses": {"300 K": [0.58, 0.59, 0.67, 1.1], "600 K": [0.72, 0.73, 0.83, 1.3], "900 K": [1.0, 1.0, 1.1, 1.6]}, "seebeck_mass_in_electron_masses": {"300 K": [0.56, 0.57, 0.72, 2.3], "600 K": [0.82, 0.84, 1.1, 1.8], "900 K": [1.2, 1.2, 1.3, 1.6]}, "highest_power_factor_over_relaxation_time_1e10_W_per_m_K2_s": {"300 K": 11, "600 K": 23, "900 K": 29}, "doping_at_that_power_factor_per_cm3": {"300 K": 9e+20, "600 K": 7e+20, "900 K": 6e+20}, "seebeck_coefficient_at_that_power_factor_microvolt_per_K": {"300 K": -70, "600 K": -120, "900 K": -158}, "with_a_coefficient_of_at_least_100_microvolt_per_K": {"highest_power_factor_over_relaxation_time_1e10_W_per_m_K2_s": {"300 K": 3.5}, "doping_at_that_power_factor_per_cm3": {"300 K": 8e+19}, "seebeck_coefficient_at_that_power_factor_microvolt_per_K": {"300 K": -101}}, "gap_of_these_bands_eV": 2.34}, "ground_state": {"method": "r²SCAN", "program": "dft", "energy_above_hull_meV_per_atom": 24, "magnetic_order": "none"}, "notes_on_the_results": {"notes": ["The bands have a gap of 2.34 eV, against a gap of 2.63 eV without spin–orbit coupling.", "Within 0.3 eV of their bottom, the conduction bands have minima at Γ (one valley), at a point near k = (0.33, 0.33, 0.44) (2 valleys, 0.17 eV higher) and at M (3 valleys, 0.25 eV higher). Here k is in the reciprocal axes of the conventional cell. Valleys with a barrier of under 15 meV between them count as one. Where two bands cross, the interpolation can make the crossing look like a valley.", "The sums count the calculated bands' states within 1.2 eV of the band edges, with BoltzTraP2's limit on the Fermi function's argument (fd._FD_XMAX) set to 60. For the second set, our script finds the mean squared velocity at each energy in bins of 0.005 meV, on up to eight randomly shifted k-meshes.", "BoltzTraP2 interpolated the bands from 159 k-points that symmetry leaves distinct, and misses further points near the edges by about 1 meV. The crystal's lattice planes lie up to 9.8 Å apart, so each k-point near a band edge was put on a line of 16 across the zone, at right angles to those planes. As a check, the sums were repeated with lines of half as many, and with a Fourier series that is smoother from one line to the next, each time with other random shifts. That changes the given tables of Seebeck coefficients and conductivities by 2% or less, with a coefficient's size taken as at least 86 μV/K and at most 500.", "The highest power factor is sought among the dopings of 10¹⁷ to 10²¹ per cm³ that give the coefficient the carriers' own sign, and leave the Fermi level within 0.5 eV of the gap. At 300 K its coefficient is under 100 μV/K in size, so the carriers' own conduction of heat would leave a poor thermoelectric.", "The remaining notes are on the crystal's structure and ground state.", "Without spin–orbit coupling, a wide gap in r²SCAN of an oxide of Bi is typically within about 10% of the measured edge of absorption."]}, "run_times": {"this_property": ["r²SCAN+SOC single point with band energies, 3 runs (18 atoms, 48 k-points): from 6 s (bands at 3 k-points) to 20 s (bands at 28 k-points) on 16 vCPUs, summing to 39 s.", "r²SCAN+SOC single point with band energies (18 atoms, 48 k-points, bands at 118 k-points): 4.3 min on 16 vCPUs (Intel Xeon).", "BoltzTraP2, band interpolation and Boltzmann transport, 3 runs (18 atoms, 7 bands): from 15 s to 16 s (both of those: 159 irreducible k-points) on 4 vCPUs (AMD EPYC), summing to 46 s.", "BoltzTraP2, band interpolation and search for valleys (18 atoms, 7 bands, 47 irreducible k-points): 2 s on 4 vCPUs (AMD EPYC).", "Together these used 82 vCPU-minutes."]}}